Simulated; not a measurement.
{"material": "amorphous B₄₂N₃₆Si₂₂ at 2.821 g/cm³", "nominal_atomic_percent": {"B": 42.0, "N": 36.0, "Si": 22.0}, "how_its_cells_were_made": "Learned potentials (NEPs) cooled 6 melts of about 100 atoms (starting temperature 3700 to 3900 K) at 8.1 to 34 K/ps, at the stated density. Of several coolings of each, the amorphous one of lowest energy was annealed by the learned potential PET-MAD. The amorphous ones were 2 from NEP89 and 1 from the NEP fitted to PBEsol. VASP, in r²SCAN+rVV10 without spin, then relaxed each glass's atoms at 0 K. Springs hindered gas molecules from forming while it was hot. The density is an input. So fast a quench leaves far more dangling bonds than a real film has, and the composition may really crystallise or unmix.", "cell": "Number 3 of 3. One cell's values scatter about the glass's.", "atoms_in_the_cell": {"B": 42, "N": 36, "Si": 22}, "structure": {"method": "A learned potential's quench, last relaxed in r²SCAN+rVV10 by our DFT code.", "cubic_cell_side_angstrom": 9.753, "positions_angstrom": {"B": [[0.65, 8.49, 5.92], [8.84, 6.19, 8.37], [8.68, 3.08, 4.12], [6.95, 3.11, 5.49], [9.53, 7.54, 9.36], [8.51, 2.18, 2.19], [7.45, 5.36, 4.11], [5.89, 7.25, 8.63], [7.67, 1.07, 3.22], [8.41, 9.21, 3.54], [1.53, 4.56, 6.41], [4.82, 1.34, 7.19], [8.02, 7.81, 4.61], [0.6, 4.15, 2.47], [7.62, 2.09, 6.68], [6.34, 7.54, 4.67], [6.97, 7.23, 7.23], [7.1, 8.47, 6.1], [8.04, 1.31, 9.57], [4.39, 9.53, 7.33], [7.02, 8.27, 3.31], [1.97, 3.47, 8.14], [3.99, 8.76, 2.5], [8.3, 5.76, 1.72], [4.01, 7.82, 4.69], [7.92, 0.25, 6.56], [1.15, 1.46, 7.02], [6.12, 4.75, 1.92], [8.07, 6.64, 0.03], [8.82, 8.97, 5.51], [2.38, 4.5, 3.94], [6.22, 4.07, 0.37], [9.37, 6.85, 1.2], [4.4, 6.09, 0.64], [2.58, 4.38, 0.78], [3.92, 6.18, 2.72], [3.27, 1.09, 8.22], [8.82, 5.79, 6.0], [0.39, 4.84, 7.89], [1.58, 9.6, 6.73], [0.92, 6.33, 8.64], [2.13, 6.97, 0.83]], "N": [[1.17, 7.23, 5.42], [5.83, 3.58, 8.96], [8.63, 6.34, 4.59], [4.54, 1.78, 3.06], [6.67, 0.88, 9.49], [1.21, 5.16, 3.4], [4.58, 4.41, 6.66], [7.41, 5.23, 2.57], [1.34, 1.4, 0.54], [8.12, 6.34, 7.11], [6.84, 7.41, 0.08], [2.25, 2.05, 7.78], [3.04, 5.91, 1.24], [3.84, 6.83, 5.75], [9.38, 3.15, 2.89], [0.83, 6.53, 0.37], [7.8, 3.99, 4.71], [5.03, 8.86, 1.5], [5.24, 6.11, 1.84], [3.87, 1.09, 9.61], [1.1, 4.04, 1.17], [0.4, 3.48, 8.5], [9.71, 4.64, 6.44], [4.85, 8.58, 8.52], [2.14, 6.89, 8.01], [2.9, 4.18, 9.01], [6.2, 6.04, 4.71], [4.78, 6.15, 9.04], [8.52, 2.29, 0.76], [3.72, 7.55, 3.29], [2.5, 8.33, 0.53], [3.4, 3.4, 1.53], [3.8, 4.98, 3.73], [0.03, 8.95, 9.2], [5.66, 2.91, 4.88], [2.83, 9.44, 7.57]], "Si": [[8.84, 1.15, 4.88], [9.4, 2.84, 6.99], [5.21, 0.04, 0.07], [0.55, 6.64, 3.94], [2.22, 3.03, 5.24], [4.33, 2.78, 6.02], [3.11, 8.13, 8.66], [2.3, 6.38, 6.37], [6.31, 2.03, 8.15], [4.73, 5.46, 5.29], [2.94, 1.79, 1.12], [1.11, 9.45, 0.7], [9.21, 0.36, 8.07], [1.47, 0.86, 4.86], [5.27, 9.29, 5.38], [3.15, 0.71, 3.08], [5.89, 1.33, 4.03], [4.61, 3.51, 2.76], [6.23, 7.64, 1.67], [0.1, 8.4, 2.51], [4.43, 4.61, 8.35], [0.35, 2.78, 0.31]]}}, "density": {"method": "It's an input.", "g_per_cm3": 2.82}, "pressure": {"method": "The static pressure at that density, in r²SCAN+rVV10 by our DFT code.", "known_error": "It was within 1.5 GPa of VASP's in 19 films. It depends on the quench, and isn't a prediction of a deposited film's stress.", "gpa": 6.3}, "thermal_conductivity": {"method": "Calculated by the harmonic theory of Allen and Feldman, in r²SCAN+rVV10 without spin, by our plane-wave PAW DFT code. That relaxed the cell's atoms again at its volume, to 0.003 eV/Å, and found its force constants by perturbation theory, at 500 eV and the k-point (¼, ¼, ¼). They were interpolated to 4×4×4 wavevectors, with the long-ranged forces of the Born charges. A mode's diffusivity sums its couplings to the others by the heat flux, and we gave that sum's delta function a Gaussian's standard deviation of 2 meV, which is four spacings of the lower half of the modes. The modes have Bose–Einstein statistics, and the structure is frozen at every temperature. Anharmonicity, the long free paths of sound waves, any electrons' heat and a film's interfaces are left out.", "known_error": "It failed its check, and can read far too low. For 17 films of silicon nitride, silicon and carbon at room temperature, it gave a median 0.7 of the measured value, and 0.4 to 1.0 for eight in ten. It told them apart no better than one constant does. Hydrogenated silicon came out at a third of the measured value, and a bulk diamond-like carbon at under a tenth. Three carbon films read 0.8 to 1.5 at room temperature, and 0.4 to 0.9 at 100 K.", "cautions": ["Some of these results are doubtful; see the notes after them."], "at_300_k_w_per_m_k": 1.31, "along_x_y_and_z_at_300_k_w_per_m_k": [1.31, 1.35, 1.28], "by_temperature_w_per_m_k": {"100 K": 0.462, "150 K": 0.76, "200 K": 0.998, "250 K": 1.18, "300 K": 1.31, "400 K": 1.49, "500 K": 1.6, "600 K": 1.67}, "notes_on_the_results": {"cautions": ["In this cell, halving or doubling the Gaussian changes the value at 100 K by 20%."]}}, "dielectric_response": {"method": "Perturbation theory in r²SCAN+rVV10 by our DFT code, on a shifted 2×2×2 mesh, with the ions' part from the harmonic modes at Γ. One soft mode can dominate that part in a cell.", "known_error": "These weren't checked against measurements, and defect levels in a quenched cell's gap can inflate them. In 16 cells the electronic constant was a median 7% above that of a method in VASP, and the static one 11%.", "electronic_dielectric_constant": 10.3, "static_dielectric_constant": 16.4, "mean_born_charges_e": {"B": 1.06, "N": -2.74, "Si": 2.46}}, "notes_on_the_results": {"remarks": ["3 of the 6 melts ended with crystallites or stacked layers, and are left out."]}, "run_times": ["r²SCAN+rVV10 relaxation, perturbation theory with a field and Allen–Feldman sums in our DFT code (100 atoms): 546 s on 16 vCPUs (AMD EPYC)."]}